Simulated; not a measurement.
{"formula": "Li5Ni4FeO10", "space_group": "C2/m", "property": "magnetic ground state among collinear orders", "method": {"name": "r²SCAN+U (U = 2.4 eV on Ni and 2.5 eV on Fe)", "program": "dft", "known_error": "On oxides and halides with a U in our tests, it told rightly whether a magnet has a net moment or is an antiferromagnet in 158 of 184, missed measured ordered moments by 0.3 μB on average, and gave an order to 10 of 11 that really have none. Its competing phases and elements may have used any of our builds. Put on one zero, their energies agreed within 0.13 meV per atom in nine of ten, but about one magnetic run in fifty ended in another state."}, "notes": ["The moments are spins alone, and a site's is that within a sphere whose radius is about 0.4 of its atom's shortest bond.", "A label such as Ni1 counts that element's sites, in the structure's order.", "In our tests on oxides, the gap in r²SCAN with a U missed measured ones by 0.5 eV on average, and was about as often too wide as too narrow.", "With a U, an order of the d orbitals can distort a crystal far more than it really does."], "caution": "Some of these results are doubtful; see the notes after them.", "structure": {"cell": {"a": 5.134, "b": 2.807, "c": 23.669, "beta": 91.68}, "sites": [["Li", "2a", 0, 0, 0], ["Li", "4i", 0.2001, 0, 0.6037], ["Li", "4i", 0.4024, 0, 0.1983], ["Ni", "4i", 0.104, 0, 0.2974], ["Ni", "4i", 0.2988, 0, 0.9009], ["Fe", "2d", 0, 0.5, 0.5], ["O", "4i", 0.0672, 0, 0.1438], ["O", "4i", 0.1619, 0, 0.4518], ["O", "4i", 0.2621, 0, 0.7472], ["O", "4i", 0.3352, 0, 0.0545], ["O", "4i", 0.4703, 0, 0.3422]], "relaxed_in": "r²SCAN+U (U = 2.4 eV on Ni and 2.5 eV on Fe)", "starting_structure": "a calculated one from the Materials Project"}, "values": {"magnetic_order": "ferromagnetic", "kind_of_order_is_decided_in_this_method": false, "net_moment_μB_per_formula_unit": 9.0, "magnetisation_T": 0.62, "site_moments_μB": {"Ni1": 0.97, "Ni2": 0.96, "Fe": 3.97, "O2": 0.33}, "list_of_orders": [{"order": "parallel spins", "energy_meV_per_magnetic_atom": 0}, {"order": "spins opposed in none of the Ni1–Ni1 pairs at 2.81 Å, none at 2.93 Å, half of the Ni1–Ni2 pairs at 4.94 Å and none of the Fe–Ni1 pairs at 5.04 Å", "energy_meV_per_magnetic_atom": 0.4}, {"order": "spins opposed in none of the Ni1–Ni1 pairs at 2.81 Å, half at 2.93 Å, half of the Ni1–Ni2 pairs at 4.94 Å and 3/4 of the Fe–Ni1 pairs at 5.04 Å", "energy_meV_per_magnetic_atom": 0.5}, {"order": "Fe opposed to Ni (spins opposed in none of the Ni1–Ni1 pairs at 2.81 Å, none at 2.93 Å, none of the Ni1–Ni2 pairs at 4.94 Å and all of the Fe–Ni1 pairs at 5.04 Å)", "energy_meV_per_magnetic_atom": 0.9}, {"order": "spins opposed in all of the Ni1–Ni1 pairs at 2.81 Å, half at 2.93 Å, half of the Ni1–Ni2 pairs at 4.94 Å and half of the Fe–Ni1 pairs at 5.04 Å", "energy_meV_per_magnetic_atom": 6.7}]}, "ground_state": {"method": "r²SCAN+U", "program": "dft", "energy_above_hull_meV_per_atom": 17}, "notes_on_the_results": {"notes": ["By their coarse meshes of k-points, the list's energies can be several meV off.", "The crystal's relaxation began in space group R-3m with 20 atoms in the primitive cell, and didn't keep that symmetry.", "The magnetic order is undecided, since the lowest states are too close to rank with confidence. One of them has a net moment of 2.0 μB per formula unit, and the values are for another.", "This is the lowest state found from 16 collinear starts. The list's distances and energies, per Ni or Fe atom, are from rougher runs with fewer k-points, on the structure relaxed from parallel spins. With the full k-points, and relaxed only where that promised a gain, the best other state of short period lies 0.4 meV per Ni or Fe atom higher. An order that turns over less often, as with two layers up and two down, or unevenly, as with one spin in four, lies closer to parallel spins, at +0.3 meV per Ni or Fe atom with the full k-points, but isn't counted as the best other state. The gap depends on the order: in r²SCAN+U and on the same k-points, another state, with a net moment of 2.0 μB per formula unit, has a gap that is 0.06 eV wider. The list leaves out further states, from +0.8 up.", "The electrons with a U may settle in several states, and this is the lowest that a search found in this cell. The orbitals with a U have less symmetry than the starting structure, and the atoms were free to follow."]}}